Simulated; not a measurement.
{"formula": "GdAlO3", "space_group": "Pnma", "property": "relaxed structure and ground state", "method": {"name": "r²SCAN0", "program": "dft", "in_general": "The crystal is relaxed with density functional theory in a plane-wave PAW code, using r²SCAN0, a hybrid of r²SCAN with a quarter of exact exchange, with spin. DFT starts from a learned potential's guess (PET-MAD or PET-OMat) where that lies near the starting structure, and from the starting structure too where the guess goes far. A few collinear magnetic orders are tried wherever a moment survives, and the relaxation keeps the starting symmetry unless such an order lowers it. All this is at 0 K, for perfectly ordered crystals, without zero-point energy, spin–orbit coupling, a Hubbard U or long-range dispersion forces. Here r²SCAN relaxes each crystal first and searches its magnetic orders. r²SCAN0 then relaxes it again on a coarser k-mesh, and its energy is corrected to the usual mesh by the change that r²SCAN shows between the two. In HSE06, where we tested it, that leaves an error of about 2 meV per atom in an insulator, and up to 20 in a metal. Where both functionals give a crystal no moments and a gap of over 0.15 eV, and r²SCAN shows that the coarser mesh displaces its structure, that is corrected in the same way."}, "structure": {"cell": {"a": 5.276, "b": 7.403, "c": 5.225}, "sites": [["Gd", "4c", 0.0381, 0.25, 0.4916], ["Al", "4a", 0, 0, 0], ["O", "4c", 0.4859, 0.25, 0.572], ["O", "8d", 0.2159, 0.5383, 0.7163]], "relaxed_in": "r²SCAN0", "starting_structure": "a measured one from the Crystallography Open Database", "before_relaxation": {"space_group": "Pnma", "cell": {"a": 5.305, "b": 7.449, "c": 5.254}, "sites": [["Gd", "4c", 0.0378, 0.25, 0.4919], ["Al", "4a", 0, 0, 0], ["O", "4c", 0.4861, 0.25, 0.5721], ["O", "8d", 0.215, 0.5382, 0.7153]]}}, "values": {"volume_Å3_per_atom": 10.2, "density_g_per_cm3": 7.56, "formation_energy_eV_per_atom": -3.638, "band_gap_eV": 7.94, "least_direct_gap_eV": 7.94, "magnetic_order": "antiferromagnetic", "net_spin_moment_μB_per_formula_unit": 0.0, "largest_atomic_spin_moment_μB": 6.9}, "measured": ["Measured at 295 K: a = 5.305 Å, b = 7.449 Å and c = 5.254 Å (Acta Crystallographica C, 2004; COD 2014561). The relaxed volume is 1.7% smaller. In the measured cell, the relaxed fractional coordinates put every atom within 0.01 Å of its measured place."], "notes_on_the_results": {"notes": ["Relaxed GdAlO₃: space group Pnma, 20 atoms in the primitive cell, 10.20 Å³ per atom, 7.56 g/cm³", "Neighbours: Gd has 10 O (8 at 2.30 to 2.61 and 2 at 2.94 to 2.96 Å) [2 more O at 3.13 Å]. Al has 6 O (4 at 1.89 and 2 at 1.90 Å) [AlO₆ octahedron]. O1 has 2 Al at 1.89 Å (157° apart) and 4 Gd (2 at 2.30 to 2.40 and 2 at 2.94 to 2.96 Å). O2 has 2 Al at 1.89 and 1.90 Å (157° apart) and 3 Gd (1 at 2.33, 1 at 2.49 and 1 at 2.61 Å). The shortest Gd–Al distance is 3.06 Å, Gd–Gd 3.65 Å and Al–Al 3.70 Å.", "Formation energy: −3.638 eV per atom, from hcp Gd (space group P6_3/mmc, antiferromagnetic in the lowest state that our search found in r²SCAN0, unlike the real metal), fcc Al (space group Fm-3m) and O₂ molecules.", "Magnetism: antiferromagnetic, with no net moment. Spins are opposed in all of the Gd–Gd pairs at 3.65 Å and in all at 3.72 Å. The spins form alternating (110) layers, 2.1 Å apart. The pairs that O bridges at over 140° are Gd–O–Gd at 5.05 to 5.28 Å (162 to 168°), all parallel. The moments within atomic spheres, whose radii are about 0.4 of each atom's shortest bond and so grow with it, are Gd ±6.90 μB. r²SCAN searched the magnetic orders from 13 collinear starts, and its best with opposed spins was then relaxed in r²SCAN0, as were parallel spins. In r²SCAN0 it lies 1.1 meV per Gd below them. In r²SCAN itself, the best order with opposed spins lies 2.3 meV per Gd below parallel spins.", "r²SCAN had relaxed the crystal to 10.36 Å³ per atom.", "Band gap (r²SCAN0): 7.94 eV, direct, at Γ. On this structure r²SCAN's gap is 4.83 eV, from the zone-boundary point k = (0.5, 0, 0.5) to the zone-boundary point k = (0.5, 0, 0), and its least direct gap is 4.88 eV. Here k is in the reciprocal axes of the conventional cell."]}, "run_times": {"this_calculation": ["r²SCAN single point, 10 runs (20 atoms, spin-polarised): from 34 s (54 k-points) to 79 s (36 k-points, light settings) on 4 vCPUs, summing to 8.5 min.", "r²SCAN single point, 13 runs (spin-polarised): from 10 s (40 atoms, 16 k-points, light settings) to 67 s (20 atoms, 200 k-points) on 16 vCPUs, summing to 5.1 min.", "r²SCAN relaxation (20 atoms, 54 k-points, spin-polarised, 8 steps): 28 s on 16 vCPUs (AMD EPYC).", "r²SCAN0 single point, 4 runs (20 atoms, 3×3×3 k-mesh, spin-polarised): 70 s to 2.1 min each on 16 vCPUs, summing to 6.0 min.", "PBEsol+U single point, 2 runs (20 atoms, 18 k-points, spin-polarised): 20 to 26 s each on 4 vCPUs (Intel Xeon).", "r²SCAN0 relaxation, 2 runs (20 atoms, 3×3×3 k-mesh, spin-polarised, 6 steps): 4.4 to 5.2 min each on 16 vCPUs (AMD EPYC).", "r²SCAN single point with band energies, 3 runs (20 atoms, 200 k-points, spin-polarised): from 24 s (bands at 18 k-points) to 38 s (bands at 81 k-points) on 16 vCPUs (AMD EPYC), summing to 90 s.", "r²SCAN0 single point with band energies (20 atoms, 24 k-points, bands at 4 k-points, spin-polarised): 2.0 min on 16 vCPUs (Intel Xeon).", "Together these used 7.2 vCPU-hours."]}}